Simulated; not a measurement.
{"formula": "UBi2", "space_group": "P4/nmm", "property": "orbital make-up of the electronic states", "method": {"name": "r²SCAN+rVV10, with Löwdin's projections of the states", "program": "our DFT code", "known_error": "In our tests on 61 crystals, our DFT code and VASP agreed within 0.05 eV on a centre and 1 point on a share nine times in ten, but another choice of orbitals often changes a share by 10 to 60% of itself, and typically moves a centre by 0.1 eV, or by 0.3 for an early metal's d and 0.7 for a metal's p."}, "notes": ["Our DFT code projects the states on free atoms' orbitals, made orthogonal by Löwdin's method, and our own script averages over energy, so counts and shares are approximate.", "A shell's centre is the mean energy of the middle 80% of its filled states, over all its element's atoms, and its marks are the means around their 10% and 90% points. Its count includes its share of the bonds, so a formally empty shell has one too.", "Energies are from the Fermi level, and states are counted down to −12 eV, or −17 for U 6d, Bi 6s and Bi 6p. A shell may have gaps between its marks, so its centre is a mean and needn't be a level. Weight in a distant band can pull a mark far out, and the centre too.", "In reality the 5f states of U are much changed by spin–orbit coupling and by correlation, which are left out, so their figures are only a rough guide.", "Densities of states are of both spins, and are converged to about 5%, except beside narrow peaks and in dips. Those at the Fermi level are averaged over about 0.1 eV, so beside a steep edge they take in its tail.", "The rest of the states lies in shells that aren't named, such as most elements' outer s, or in no orbital, as between the atoms. Most metals' empty p shells aren't projected on, so their neighbours' counts and shares take in part of that weight.", "The d shell of U is wide enough to take in part of the neighbours' states, so its weight in the filled states and at the Fermi level can be too high.", "These states are calculated without spin–orbit coupling, which would split Bi 6p.", "The remaining notes are on the crystal's structure and ground state.", "A partly filled 5f shell has several states in r²SCAN, and a calculation can end in one that is up to 0.1 eV per atom above the lowest, with another gap and another ranking of the magnetic orders. In our tests, r²SCAN's volumes for metals with moments on uranium ran from 4% too small to 7% too large.", "DFT can miss strong correlation in the 5f bands of uranium, so the real states at the Fermi level may be quite different.", "r²SCAN+rVV10 can give a metal moments that are too large, or that the real one lacks, and can choose the wrong order."], "caution": "The crystal's structure or ground state is in some doubt; see the notes after the results.", "values": {"filled_shells": {"U 6d": {"electrons_per_atom": 2.6, "centre_eV": null, "lower_mark_eV": null, "upper_mark_eV": -0.7}, "U 5f": {"electrons_per_atom": 3.0, "centre_eV": -0.66, "lower_mark_eV": -1.5, "upper_mark_eV": -0.2}, "Bi 6s": {"electrons_per_atom": 1.6, "centre_eV": -10.65, "lower_mark_eV": -12.2, "upper_mark_eV": -7.7}, "Bi 6p": {"electrons_per_atom": 3.2, "centre_eV": -2.34, "lower_mark_eV": -4.9, "upper_mark_eV": -0.7}}, "states_at_the_fermi_level_per_eV_per_atom": 0.63, "mean_states_per_eV_per_atom_in_ranges_from_the_fermi_level": {"−1.5 to 0 eV": 1.22, "−0.3 to 0 eV": 0.81, "0 to 0.3 eV": 0.64, "0 to 1.5 eV": 1.15}, "shares_at_the_fermi_level_percent": {"U 5f": 53, "Bi 6p": 31, "U 6d": 11, "Bi 6s": 3, "the rest": 2}, "states_at_the_fermi_level_per_eV_per_atom_of_its_element": {"U 6d": 0.2, "U 5f": 1.0, "Bi 6s": 0.026, "Bi 6p": 0.29}}, "structure": {"origin_choice": 2, "cell": {"a": 4.475, "c": 9.093}, "sites": [["U", "2c", 0.25, 0.25, 0.2848], ["Bi", "2a", 0.75, 0.25, 0], ["Bi", "2c", 0.25, 0.25, 0.6431]], "relaxed_in": "r²SCAN+rVV10", "starting_structure": "a measured one from the Crystallography Open Database"}, "ground_state": {"method": "r²SCAN+rVV10", "program": "our DFT code", "energy_above_hull_meV_per_atom": 0, "magnetic_order": "antiferromagnetic"}, "notes_on_the_results": {"notes": ["Part of U 6d lies far down, among the s bands, which pull its lower mark down to −9.7 eV, and can pull its centre too, which comes out at −2.73 eV, so neither is given as a value.", "Within 1.5 eV of the Fermi level the density of states, per eV and atom and averaged over about 0.1 eV, is highest (2.06) at −0.55 eV. It stays above half of that from −1.08 to −0.28 eV. Within 1.5 eV of the Fermi level it is lowest (0.57) at +0.10 eV.", "The remaining notes are on the crystal's structure and ground state.", "The ground state's moments on uranium are the spins alone, without the orbital moments that spin–orbit coupling brings. The real moments on uranium, and their order, may be quite different, and in many such metals they vanish.", "In its magnetic order, a distortion strains the crystal by up to 1.7% and shifts atoms by up to 0.02 Å, which is averaged out in the structure that is given."]}, "run_times": {"this_property": ["Our DFT code, r²SCAN+rVV10 single point with density of states (12 atoms, 128 k-points, 960-point k-mesh for the density of states, spin-polarised): 5.3 min on 16 vCPUs (AMD EPYC)."]}}